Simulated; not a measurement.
{"material": "amorphous Si₆₆Ca₃₄ oxynitride with 33% N", "family": "silicate glasses and oxynitrides", "design": {"base": "Si", "second": "Ca", "second_percent": 34, "third": null, "third_percent": 0, "fourth": null, "fourth_percent": 0, "nitrogen": 33}, "nominal_atomic_percent": {"Ca": 14.02, "N": 19.39, "O": 39.37, "Si": 27.22}, "method": "One cell of this glass, which learned potentials quenched from the melt and DFT then relaxed. One cell's values scatter about the glass's. Springs kept the hot anions from pairing. So fast a quench leaves more disorder than a real glass has, and the composition may really crystallise or unmix. VASP then calculated the cells in r²SCAN+rVV10 at one k-point, without spin. A cell counts as relaxed if no force is over 0.15 eV/Å. A learned potential proposes how the ions follow a strain or a field, and directions in which it slides are pinned. That can leave one cell's modulus a fifth too high. The moduli are Voigt's averages, an upper bound. Neighbours are counted within 1.32 times the cation's usual distance to its three nearest anions, and their means are over the cations. The mean bond length averages each kind of bond's median. The formation energy is from the elements' crystals and molecules, whose runs had their own cutoff and k-meshes, with no correction. The electrons' responses are plain r²SCAN's. The spectrum is of independent electrons on a finer mesh, with the empty bands raised by HSE06's shift. Tauc's line is fitted where α is 30,000 to 200,000 per cm, and no gap is given where it ends well below the cells' lowest transitions. The index is at 633 nm, from ε∞ in a finite field, with that spectrum's dispersion.", "check_against_measurements": {"summary": "Against measurements on dense films and bulk glasses of oxides and oxynitrides, this method's mean error, and its root-mean-square error in a change, were: density 1% low and 5% (45 cases); Young's modulus 18% low and 21% (29 cases); index 1% high and 3% (34 cases); dielectric constant κ 3% low and 37% (76 cases); Tauc gap 13% low and 23% (31 cases, and 1 with no value). Over amorphous materials of all sorts, they were 1% high and 2% for 50 bond lengths, and 1% high and 13% for 53 coordination numbers. No formation energy or thermal conductivity was compared.", "properties": {"density": {"bar": "met", "least_change_taken_as_resolved": "12%"}, "Young's modulus": {"bar": "missed, with an error in a change of 21% (23% among films), against a bar of 11% and 64% for predicting no change", "least_change_taken_as_resolved": "26%"}, "refractive index": {"bar": "missed, with an error in a change of 4.1% among films, against a bar of 3.5% and 19% for predicting no change", "least_change_taken_as_resolved": "7%"}, "dielectric constant κ": {"bar": "missed, with an error in a change of 37% (45% among films), against a bar of 15% and 90% for predicting no change", "least_change_taken_as_resolved": "45%"}, "Tauc gap": {"bar": "missed, with an error in a change of 23%, against a bar of 9% and 39% for predicting no change", "least_change_taken_as_resolved": "26%"}, "mean bond length": {"bar": "missed, with an error in a change of 2.7% among films, against a bar of 2% and 22% for predicting no change", "least_change_taken_as_resolved": "4%"}, "mean coordination number": {"bar": "missed, with an error in a change of 13% (15% among films), against a bar of 10% and 69% for predicting no change", "least_change_taken_as_resolved": "17%"}}}, "atoms_in_the_cell": {"Ca": 15, "N": 20, "O": 41, "Si": 28}, "density_g_per_cm3": 2.812, "youngs_modulus_gpa": 82.069, "mean_coordination": 4.535, "mean_bond_length_angstrom": 1.99, "formation_energy_ev_per_atom": -2.479, "static_dielectric_constant": 10.22, "refractive_index": 1.753, "tauc_gap_ev": 5.255, "bulk_modulus_gpa": 79.431, "shear_modulus_gpa": 30.904, "electronic_dielectric_constant": 3.005, "hse06_gap_between_levels_at_gamma_ev": 4.612, "failures": [], "structure_from_the_learned_potential": {"cubic_cell_side_angstrom": 11.128, "positions_angstrom": {"Ca": [[5.171, 10.742, 3.319], [8.184, 10.2, 1.61], [10.687, 0.487, 7.294], [10.348, 1.452, 2.796], [0.715, 3.36, 8.327], [3.695, 7.796, 1.305], [5.755, 6.95, 6.942], [8.688, 8.682, 8.05], [5.539, 10.792, 7.058], [2.123, 7.109, 8.503], [2.451, 1.344, 0.743], [5.078, 4.145, 1.055], [8.71, 4.876, 4.207], [10.959, 9.53, 4.386], [6.685, 5.613, 9.82]], "N": [[2.69, 4.005, 1.082], [2.584, 9.823, 0.655], [8.058, 7.681, 0.209], [1.782, 3.053, 3.709], [0.186, 5.666, 7.556], [1.377, 9.26, 9.107], [1.164, 5.787, 2.662], [3.412, 6.931, 6.332], [2.891, 2.719, 8.617], [0.477, 7.35, 4.966], [6.38, 8.637, 2.384], [11.037, 10.242, 0.211], [5.143, 0.926, 8.917], [5.377, 3.643, 9.753], [8.881, 6.052, 9.19], [10.297, 6.013, 0.666], [1.873, 6.673, 0.113], [9.232, 1.052, 0.563], [2.978, 7.863, 3.599], [0.604, 8.242, 2.178]], "O": [[6.89, 5.272, 7.569], [9.84, 10.392, 9.234], [7.921, 8.625, 4.694], [3.936, 9.329, 9.259], [5.675, 6.34, 0.863], [6.01, 3.426, 3.102], [3.81, 1.535, 2.482], [5.67, 8.791, 11.034], [9.107, 10.742, 3.73], [9.033, 3.973, 7.264], [4.419, 2.501, 4.887], [7.557, 1.927, 9.813], [10.323, 7.954, 9.87], [6.939, 3.766, 5.425], [7.168, 6.292, 3.764], [3.081, 5.132, 9.601], [6.741, 2.53, 7.572], [2.798, 0.6, 4.643], [4.629, 5.028, 4.855], [3.628, 9.572, 5.703], [9.297, 3.66, 10.855], [0.057, 3.551, 1.693], [0.716, 4.29, 10.426], [10.979, 1.491, 9.509], [5.113, 7.022, 9.106], [8.577, 2.761, 3.272], [1.002, 10.431, 6.057], [9.322, 6.381, 6.303], [2.662, 0.413, 9.827], [0.471, 2.368, 6.152], [2.201, 4.412, 5.934], [0.844, 10.962, 2.577], [9.061, 10.269, 6.338], [6.791, 0.826, 2.429], [6.676, 10.909, 5.117], [10.952, 4.681, 4.976], [5.417, 8.031, 4.871], [3.199, 0.369, 7.234], [4.315, 4.687, 7.395], [6.436, 9.033, 8.277], [7.209, 2.977, 1.019]], "Si": [[10.995, 6.145, 5.92], [0.637, 6.755, 1.268], [3.517, 1.192, 8.645], [10.261, 0.444, 10.495], [1.552, 4.157, 2.352], [5.36, 8.563, 9.445], [10.588, 4.361, 0.355], [1.063, 9.803, 1.455], [6.557, 7.737, 0.918], [5.507, 3.688, 4.631], [6.12, 2.244, 9.095], [8.344, 2.36, 11.127], [9.312, 6.874, 10.611], [7.202, 2.359, 2.562], [1.406, 7.254, 3.564], [2.154, 5.042, 10.938], [3.545, 5.283, 6.092], [8.139, 10.249, 4.978], [9.59, 5.52, 7.784], [3.971, 3.958, 8.839], [3.741, 8.015, 5.065], [1.013, 3.552, 5.227], [2.612, 9.906, 10.063], [3.187, 1.973, 3.885], [7.394, 3.884, 7.027], [6.744, 7.813, 3.837], [2.535, 10.788, 5.943], [11.069, 9.359, 9.877]]}}, "structure_relaxed_by_dft": {"cubic_cell_side_angstrom": 11.113, "positions_angstrom": {"Ca": [[5.152, 10.732, 3.297], [8.172, 10.185, 1.598], [10.687, 0.468, 7.292], [10.34, 1.455, 2.814], [0.703, 3.344, 8.332], [3.698, 7.791, 1.319], [5.765, 6.938, 6.935], [8.664, 8.666, 8.026], [5.519, 10.773, 7.033], [2.106, 7.099, 8.489], [2.44, 1.348, 0.746], [5.072, 4.128, 1.045], [8.702, 4.89, 4.166], [10.932, 9.507, 4.37], [6.675, 5.6, 9.812]], "N": [[2.686, 4.009, 1.083], [2.581, 9.795, 0.648], [8.061, 7.71, 0.211], [1.792, 3.053, 3.711], [0.18, 5.656, 7.556], [1.373, 9.261, 9.072], [1.159, 5.781, 2.671], [3.412, 6.926, 6.331], [2.878, 2.725, 8.633], [0.474, 7.338, 4.974], [6.349, 8.625, 2.38], [11.015, 10.209, 0.215], [5.129, 0.908, 8.909], [5.377, 3.623, 9.743], [8.855, 6.052, 9.186], [10.263, 6.003, 0.688], [1.858, 6.677, 0.12], [9.223, 1.049, 0.577], [2.977, 7.869, 3.601], [0.604, 8.237, 2.193]], "O": [[6.878, 5.248, 7.563], [9.819, 10.364, 9.223], [7.916, 8.616, 4.67], [3.923, 9.307, 9.233], [5.674, 6.33, 0.85], [6.005, 3.422, 3.09], [3.813, 1.546, 2.465], [5.663, 8.782, 11.014], [9.095, 10.739, 3.718], [9.026, 3.952, 7.282], [4.426, 2.494, 4.883], [7.559, 1.896, 9.786], [10.338, 7.921, 9.858], [6.944, 3.761, 5.409], [7.139, 6.28, 3.754], [3.094, 5.144, 9.594], [6.724, 2.505, 7.547], [2.817, 0.59, 4.622], [4.616, 5.025, 4.837], [3.629, 9.567, 5.715], [9.289, 3.648, 10.824], [0.058, 3.548, 1.692], [0.716, 4.303, 10.409], [10.967, 1.484, 9.502], [5.121, 7.009, 9.084], [8.577, 2.769, 3.251], [0.994, 10.421, 6.017], [9.295, 6.362, 6.293], [2.651, 0.415, 9.824], [0.483, 2.355, 6.154], [2.194, 4.412, 5.941], [0.861, 10.97, 2.562], [9.049, 10.25, 6.325], [6.782, 0.822, 2.419], [6.657, 10.895, 5.097], [10.931, 4.665, 4.971], [5.415, 8.03, 4.882], [3.171, 0.388, 7.226], [4.319, 4.672, 7.383], [6.429, 9.031, 8.26], [7.195, 2.971, 1.002]], "Si": [[10.976, 6.128, 5.921], [0.623, 6.752, 1.28], [3.504, 1.197, 8.643], [10.245, 0.432, 10.492], [1.55, 4.153, 2.354], [5.352, 8.555, 9.427], [10.568, 4.36, 0.355], [1.065, 9.788, 1.454], [6.553, 7.733, 0.917], [5.508, 3.691, 4.621], [6.115, 2.221, 9.079], [8.336, 2.349, 11.101], [9.301, 6.872, 10.6], [7.194, 2.358, 2.549], [1.41, 7.243, 3.574], [2.158, 5.05, 10.923], [3.544, 5.279, 6.09], [8.124, 10.239, 4.964], [9.569, 5.51, 7.784], [3.971, 3.956, 8.831], [3.738, 8.012, 5.072], [1.016, 3.544, 5.228], [2.606, 9.892, 10.041], [3.193, 1.974, 3.879], [7.39, 3.862, 7.015], [6.721, 7.808, 3.833], [2.532, 10.781, 5.931], [11.056, 9.337, 9.859]]}}, "run_times": ["melt and quench on the learned potential PET-MAD-S 1.6 (with VASP's single points, to correct its pressure), 6 runs (102 to 104 atoms): 4,792 to 6,702 s each on 4 vCPUs (AMD EPYC).", "r²SCAN+rVV10 relaxation in VASP, 6 runs (102 to 104 atoms): 290 to 1,053 s each on 16 vCPUs (AMD EPYC, Intel Xeon).", "r²SCAN response to a field in VASP, 4 runs (102 to 104 atoms): 828 to 3,138 s each on 16 vCPUs (AMD EPYC, Intel Xeon).", "r²SCAN+rVV10 force constants in VASP, 4 runs (102 to 104 atoms): 579 to 954 s each on 16 vCPUs (AMD EPYC, Intel Xeon).", "r²SCAN+rVV10 elastic constants in VASP, 6 runs (102 to 104 atoms): 653 to 1,646 s each on 16 vCPUs (AMD EPYC, Intel Xeon).", "HSE06 levels in VASP, 4 runs (102 to 104 atoms): 160 to 244 s each on 16 vCPUs (AMD EPYC, Intel Xeon).", "r²SCAN optical spectrum in VASP, 4 runs (102 to 104 atoms): 459 to 944 s each on 16 vCPUs (AMD EPYC, Intel Xeon)."]}